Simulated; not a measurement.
{"formula": "KInF4", "space_group": "Pnma", "property": "electric field gradients and quadrupole couplings", "method": {"name": "r²SCAN", "program": "dft", "known_error": "In our tests on 74 crystals, 83 quadrupole couplings of various elements lay typically 10% from the measured ones, and within 25% four times in five, though small ones can be far off."}, "notes": ["The gradients are for atoms at rest. Vzz is the tensor's principal value of largest size. A coupling is the size of eQVzz/h, for the isotope's tabulated quadrupole moment Q (Stone, IAEA, INDC(NDS)-0833, 2021). A site's number counts its element's sites in the structure's order.", "Spin–orbit coupling is left out, which can move the gradients at and beside In. In our tests it moved some heavy elements' by next to nothing, and Bi's in Bi₂Se₃ by over half.", "The remaining notes are on the crystal's structure and ground state.", "The gap of a halide in r²SCAN is typically 25 to 35% too narrow, by our tests."], "caution": "Some of these results are doubtful; see the notes after them.", "values": {"sites": {"K1": {"Vzz_1e21_V_per_m2": 1.82, "asymmetry": 0.88, "isotope": "39K", "quadrupole_coupling_size_MHz": 2.65, "highest_NQR_line_MHz": 1.48}, "K2": {"Vzz_1e21_V_per_m2": 1.25, "asymmetry": 0.59, "isotope": "39K", "quadrupole_coupling_size_MHz": 1.82, "highest_NQR_line_MHz": 0.963}, "In": {"Vzz_1e21_V_per_m2": -11.6, "asymmetry": 0.03, "Vzz_axis": "towards a neighbouring F", "isotope": "115In", "quadrupole_coupling_size_MHz": 217, "highest_NQR_line_MHz": 36.2}, "F1": {"Vzz_1e21_V_per_m2": 9.75, "asymmetry": 0.25}, "F2": {"Vzz_1e21_V_per_m2": 9.48, "asymmetry": 0.31}, "F3": {"Vzz_1e21_V_per_m2": 9.11, "asymmetry": 0.02}, "F4": {"Vzz_1e21_V_per_m2": 9.08, "asymmetry": 0.02}, "F5": {"Vzz_1e21_V_per_m2": 11.1, "asymmetry": 0.16}}}, "structure": {"cell": {"a": 12.473, "b": 7.926, "c": 8.183}, "sites": [["K", "4c", 0.0097, 0.25, 0.1225], ["K", "4c", 0.0304, 0.25, 0.6256], ["In", "8d", 0.2459, 0.5013, 0.373], ["F", "4c", 0.2902, 0.25, 0.3186], ["F", "4c", 0.303, 0.25, 0.9256], ["F", "8d", 0.0879, 0.055, 0.3593], ["F", "8d", 0.0964, 0.0578, 0.89], ["F", "8d", 0.242, 0.0627, 0.6231]], "relaxed_in": "r²SCAN", "starting_structure": "a calculated one from the Materials Cloud three-dimensional crystals database, as copied in the data set Massive Atomic Diversity"}, "ground_state": {"method": "r²SCAN", "program": "dft", "energy_above_hull_meV_per_atom": 1, "magnetic_order": "none"}, "notes_on_the_results": {"notes": ["Among the atoms of In, Vzz lies along 4 different directions.", "By Löwdin's projections, In's p orbital along the axis of Vzz holds 0.33 electrons, and the two across it 0.32 each on average. These counts move charge from anions to cations, so they compare only between sites with like neighbours, and to about 0.03 electron. In our tests an imbalance of under 0.2 electron followed the gradient poorly.", "Where the asymmetry is near 1, Vzz's sign and axis say little."]}, "run_times": {"this_property": ["r²SCAN single point with electric field gradients (48 atoms, 75 k-points): 22 s on 16 vCPUs (AMD EPYC).", "r²SCAN single point (48 atoms, 75 k-points): 34 s on 16 vCPUs (AMD EPYC).", "Together these used 15 vCPU-minutes."]}}